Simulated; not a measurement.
{"film": "amorphous In–Ga oxide (In:Ga = 1:1)", "defect": "one added H", "method": "Plane-wave PAW DFT in VASP 6.6.1, with the potentials In_d, Ga_d_GW, Zn, O and H, at 450 eV, in a periodic amorphous cell of about 72 metal atoms, made self-consistent at the one k-point (¼, ¼, ¼). Each run begins with a rough one in PBEsol, which in a charged cell gives a BRMIX warning, as it starts from neutral atoms. Every run is a single point at a structure that r²SCAN relaxed in our DFT code, in a cell that a learned potential had quenched. A defect's structure is a minimum from a search about one site. It needn't be the lowest there, nor its charge the stable one. The cell has one defect for about 100 O, and a uniform background cancels any charge. Its O are matched to the perfect film's by the least movement, which also names any vacant site, and a distance from the defect is from the nearest of that site and its H. r²SCAN and LAK are meta-GGAs, and HSE06 is a screened hybrid. A quadrupole coupling, as NMR sees it, is C_Q = eQV_zz/h, where V_zz is the largest principal value in size of the electric field gradient at the nucleus, with the atoms at rest and no spin. η is that tensor's asymmetry, from 0 to 1, and near 1 the sign of C_Q means little. Q is 2.85783 for ²H, −25.58 for ¹⁷O, 772 for ¹¹⁵In, 107 for ⁷¹Ga and 122 for ⁶⁷Zn, in mb (Pyykkö, Mol. Phys. 116, 1328, 2018), the last good to 8%. The cores are frozen, so their polarisation is left out. The atoms described are any H, any hydroxyl's O, the nearest metal to any H on metal and, where electrons are trapped, the nearby metal or pair of metals whose spheres gain most s electrons in r²SCAN. Beside an H, those must also match the metals that hold the electrons in our DFT code. If that leaves no O or no metal, the most changed one is added, which is that within 4 Å whose 1s level the defect moves most, up or down. In, Ga and Zn count as bonded to O within 2.65, 2.35 and 2.5 Å, and to H within 2.45, 2.2 and 2.25, and H to O within 1.3.", "film's_making": "The film is modelled by 8 cubic, periodic and stoichiometric cells of 180 atoms, with no surface and no hydrogen of their own. A learned potential cooled each from a melt, at 10 K/ps from 1,900 to 700 K, at no pressure. r²SCAN relaxed the cells to zero pressure, though a cube keeps a shear stress of about 1 GPa, and aged them: it put a vacancy (neutral, and +2) or a proton at each O, or a hydride beside each metal atom, relaxed, undid that and relaxed again, and kept any form that was over 0.04 eV lower with no O–O or metal–metal bond. A wider search can still find lower ones. A sputtered or ALD film isn't made so, and its structure may differ.", "known_errors": "Against PySCF's r²SCAN with all electrons in 11 small molecules, the gradients at In, Ga and Zn were on average 10 to 12% too small with the usual potentials, and 2 to 4% with semicore ones, which free the next s and p shells. With either they were about 4% too small at O, and 3% too large at H. In four cells of amorphous InGaZnO₄, semicore potentials raised In's by 10%, Ga's by 9% and Zn's by 4%. No value here is corrected for that. In five defects' cells with the usual potentials, a cutoff of 600 eV or four k-points moved an element's in r²SCAN by under 1% on average. No larger cell was tried, and no second code has repeated a film.", "lab_check": "Against seven measured couplings of Zn, Ga and O in crystalline oxides and hydroxides, r²SCAN's median miss was 20%, which misses our bar of 15%, LAK's 20% and HSE06's 18%. r²SCAN's were 20 to 26% too small at three Ga, 43% at the one Zn, and up to 17% too large at three O. With semicore potentials, which we tried afterwards, its median miss was 18%. We found none at In or H, or in a film.", "series": "Quadrupole couplings: added H atoms in amorphous In–Ga oxide (In:Ga = 1:1)", "cell": {"name": "cell 4, site 163", "atoms_with_no_defect": "In36 Ga36 O108", "side_Å": 13.31, "film's_density_g/cm³": 6.02}, "charge": "−1", "hydrogen_is": "a hydroxyl", "atoms_within_4_Å_of_the_defect_or_described_below,_by_their_numbers_in_this_cell,_xyz_in_Å": "H 180: 0.00 0.00 0.00; O 99: 0.82 0.19 0.53; O 163: -1.57 -0.19 -0.55; Ga 55: 0.87 2.03 0.65; In 23: 1.72 -1.74 0.63; In 2: -2.35 0.91 1.13; O 160: -0.77 2.17 1.56; O 72: 0.58 2.54 -1.09; In 3: -1.87 1.16 -2.14; O 156: -0.33 0.08 -3.32; In 4: -2.58 -2.04 -0.76; O 113: 3.00 -1.24 -1.04; O 123: -1.22 -2.67 -2.20; O 142: -2.97 -0.84 2.10; O 135: -0.33 -2.37 2.89; Ga 58: -0.14 -1.73 -3.34; O 122: -3.17 1.99 -0.51; O 133: 3.29 -1.02 1.79; O 173: -1.96 -3.30 0.73; O 139: 2.13 2.74 1.83; In 27: 0.04 -3.84 1.10", "about_this_form": ["Its H is bonded as at charge +1, and metals nearby trap the two further electrons. Except in Ga-rich films with no In, such forms nearly always lie over their site's form at +1 in HSE06, even with the Fermi level at the conduction edge.", "The film doesn't go back once this defect is undone, so its changes include a lasting rearrangement."], "nuclei": [{"nucleus": "²H of atom 180", "is": "a hydroxyl's H", "neighbours_(and_how_many_O_each_metal_has)": "nearest O at 0.992 and 1.68 Å; its O has Ga at 1.85 Å (4 O), In at 2.14 Å (3 O)", "C_Q_MHz": {"r²SCAN": 0.207, "LAK": 0.205, "HSE06": 0.208}, "η": {"r²SCAN": 0.15, "LAK": 0.16, "HSE06": 0.15}}, {"nucleus": "¹⁷O of atom 99", "is": "a hydroxyl's O", "neighbours_(and_how_many_O_each_metal_has)": "Ga at 1.85 Å (4 O), In at 2.14 Å (3 O); H at 0.992 Å", "from_the_defect_Å": 0.99, "in_the_perfect_film": "Ga at 1.84 Å (4 O), In at 2.02 Å (4 O), In at 2.25 Å (5 O)", "moved_from_there_Å": 0.64, "in_the_perfect_film_in_r²SCAN": {"C_Q_MHz": 5.62, "η": 0.27}, "C_Q_MHz": {"r²SCAN": 6.9, "LAK": 6.54, "HSE06": 7.09}, "η": {"r²SCAN": 0.56, "LAK": 0.69, "HSE06": 0.54}}, {"nucleus": "¹¹⁵In of atom 23", "is": "a metal with a share of the trapped electrons", "neighbours": "O at 2.08, 2.14 and 2.16 Å; nearest metal In at 2.73 Å", "from_the_defect_Å": 2.53, "in_the_perfect_film": "O at 2.00, 2.02, 2.10 and 2.14 Å; nearest metal In at 3.19 Å", "moved_from_there_Å": 0.44, "s_electrons_gained_in_r²SCAN": 0.19, "in_the_perfect_film_in_r²SCAN": {"C_Q_MHz": 321, "η": 0.98}, "C_Q_MHz": {"r²SCAN": -437, "LAK": -449, "HSE06": -466}, "η": {"r²SCAN": 0.11, "LAK": 0.11, "HSE06": 0.11}}], "other_atoms_within_4_Å": {"columns": "the atom (and its neighbours), its distance from the defect in Å, C_Q in MHz in the perfect film in r²SCAN, the same here in r²SCAN, LAK and HSE06, and η here in r²SCAN", "rows": ["O 163 (In3) 1.68 4.36 3.26 3.07 3.41 0.19", "Ga 55 (4 O) 2.31 17.9 13.4 13.4 14.0 0.87", "In 2 (5 O) 2.76 -245 185 183 193 0.64", "O 160 (InGa2) 2.78 5.12 4.77 4.32 5.05 0.25", "O 72 (Ga2) 2.83 -5.54 5.23 4.87 -5.42 0.97", "In 3 (5 O) 3.07 -338 -325 -323 -346 0.81", "O 156 (InGa2) 3.34 5.95 5.94 5.48 6.18 0.23", "In 4 (5 O) 3.37 237 213 210 224 0.54", "O 113 (In2Ga) 3.41 4.67 4.66 4.25 4.85 0.71", "O 123 (InGa2) 3.67 6.33 6.30 5.92 6.49 0.25", "O 142 (InGa2) 3.73 6.74 6.28 5.95 6.48 0.19", "O 135 (InGa2) 3.75 4.19 4.59 4.21 4.80 0.59", "Ga 58 (4 O) 3.77 21.1 19.7 19.7 20.7 0.23", "O 122 (In4) 3.78 -1.97 -2.21 -2.11 -2.32 0.69", "O 133 (In2Ga) 3.88 5.12 4.53 4.09 4.82 0.71", "O 173 (In2Ga) 3.91 3.27 3.04 2.82 3.23 0.18", "O 139 (InGa2) 3.92 6.64 6.42 5.92 6.68 0.25", "In 27 (5 O) 3.99 182 176 178 187 0.77"]}, "run_times": ["r²SCAN ground state, with core levels and field gradients, in VASP, 2 runs (180 to 181 atoms): 555 to 800 s each on 16 vCPUs (AMD EPYC, Intel Xeon).", "LAK ground state, with core levels and field gradients, in VASP (181 atoms): 1,194 s on 16 vCPUs (AMD EPYC).", "HSE06 ground state, with core levels and field gradients, in VASP (181 atoms): 3,170 s on 16 vCPUs (Intel Xeon)."]}